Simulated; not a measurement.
{"formula": "K3ReClF6", "space_group": "P4/mbm", "property": "orbital make-up of the electronic states", "method": {"name": "r²SCAN, with Löwdin's projections of the states", "program": "our DFT code", "known_error": "In our tests on 61 crystals, our DFT code and VASP agreed within 0.05 eV on a centre and 1 point on a share nine times in ten, but another choice of orbitals often changes a share by 10 to 60% of itself, and typically moves a centre by 0.1 eV, or by 0.3 for an early metal's d and 0.7 for a metal's p."}, "notes": ["Our DFT code projects the states on free atoms' orbitals, made orthogonal by Löwdin's method, and our own script averages over energy, so counts and shares are approximate.", "A shell's centre is the mean energy of the middle 80% of its filled states, over all its element's atoms, and its marks are the means around their 10% and 90% points. Its count includes its share of the bonds, so a formally empty shell has one too.", "What a shell has below the lowest energy that is counted, as in the 2s bands of N, O and F, is left out, so its count can be short.", "Energies are from the valence-band top, and states are counted down to −12 eV, or −17 for K 3p. A shell may have gaps between its marks, so its centre is a mean and needn't be a level. Weight in a distant band can pull a mark far out, and the centre too.", "The shares of the highest filled and the lowest empty state are means over any states that are degenerate with them. Those within 0.3 eV can differ, since a flatter band nearby can outweigh that state.", "The rest of the states lies in shells that aren't named, such as most elements' outer s, or in no orbital, as between the atoms. Most metals' empty p shells aren't projected on, so their neighbours' counts and shares take in part of that weight.", "These states are calculated without spin–orbit coupling, which would split Re 5d.", "The remaining notes are on the crystal's structure and ground state.", "With spin–orbit coupling a gap in r²SCAN is usually too narrow, so it needn't be nearer the real one than the gap without.", "The magnetic orders were compared without spin–orbit coupling, which is strong on Re, and can change which is lowest.", "r²SCAN can choose the wrong magnetic order, or give one to a crystal that really has none."], "caution": "The crystal's structure or ground state is in some doubt; see the notes after the results.", "values": {"filled_shells": {"K 3p": {"electrons_per_atom": 6.0, "centre_eV": -12.82, "lower_mark_eV": -13.2, "upper_mark_eV": -12.5}, "Re 5d": {"electrons_per_atom": 4.4, "centre_eV": -3.45, "lower_mark_eV": -6.9, "upper_mark_eV": 0.0}, "Cl 3p": {"electrons_per_atom": 5.8, "centre_eV": -2.35, "lower_mark_eV": -2.5, "upper_mark_eV": -2.2}, "F 2p": {"electrons_per_atom": 5.6, "centre_eV": -5.01, "lower_mark_eV": -6.7, "upper_mark_eV": -3.9}}, "shares_within_0.3_eV_of_the_valence_band_top_percent": {"Re 5d": 68, "F 2p": 30, "the rest": 2}, "shares_within_0.3_eV_of_the_conduction_band_bottom_percent": {"Re 5d": 81, "F 2p": 17, "the rest": 2}, "shares_of_the_highest_filled_state_percent": {"Re 5d": 67, "F 2p": 31, "the rest": 2}, "shares_of_the_lowest_empty_state_percent": {"Re 5d": 81, "F 2p": 16, "the rest": 3}, "other_spins_edge_below_the_valence_band_top_eV": 2.15, "other_spins_edge_above_the_conduction_band_bottom_eV": 1.45, "top_and_bottom_have_opposite_spins": true}, "structure": {"cell": {"a": 8.187, "c": 5.991}, "sites": [["K", "2a", 0, 0, 0], ["K", "4h", 0.178, 0.678, 0.5], ["Re", "2d", 0, 0.5, 0], ["Cl", "2b", 0, 0, 0.5], ["F", "4g", 0.1693, 0.6693, 0], ["F", "8k", 0.3859, 0.8859, 0.2427]], "relaxed_in": "r²SCAN", "starting_structure": "a calculated one from the Materials Project"}, "ground_state": {"method": "r²SCAN", "program": "our DFT code", "energy_above_hull_meV_per_atom": 22, "magnetic_order": "ferromagnetic", "kind_of_order_is_decided_in_this_method": false}, "notes_on_the_results": {"notes": ["The highest energy at which K 3p holds most of the states is −12.30 eV, and the next band begins 5.05 eV above that.", "The remaining notes are on the crystal's structure and ground state.", "The magnetic order is undecided, since the lowest states are too close to rank with confidence.", "The gap depends on the order: in r²SCAN and on the same k-points, another state, with opposed spins and no net moment, has a gap that is 0.06 eV wider.", "Without a U, the gap in r²SCAN of a compound with moments on an open d shell can be several times too narrow."]}, "run_times": {"this_property": ["Our DFT code, r²SCAN single point with density of states (22 atoms, 45 k-points, 490-point k-mesh for the density of states, spin-polarised): 40 s on 16 vCPUs (AMD EPYC)."]}}